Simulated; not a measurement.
{"formula": "CuNb2O6", "space_group": "C2", "property": "effective masses", "method": {"name": "r²SCAN without spin–orbit coupling or phonons, as the bare bands' conductivity masses, averaged over each edge's carriers at 300 K", "program": "The DFT code and BoltzTraP2 26.3.1"}, "notes": ["A carrier's mass is the harmonic mean over directions.", "The distance to the next band is the least at one k-point, among the states within 0.1 eV of the edge.", "A density-of-states mass is that of one band with both spins which would hold as many carriers.", "The moments are held in their order, which a real crystal may have lost at 300 K. Another order, even of nearly the same energy, can halve or double a heavy mass.", "Values are capped at 50 mₑ. A heavier mass is only rough, and the interpolation's noise can make it far too light.", "Coordinates of k are in the reciprocal axes of the conventional cell.", "The remaining notes are on the crystal's structure and ground state.", "r²SCAN can choose the wrong magnetic order, or give one to a crystal that really has none."], "caution": "Some of these results are doubtful; see the notes after them.", "structure": {"cell": {"a": 15.305, "b": 8.51, "c": 4.595, "beta": 90.81}, "sites": [["Cu", "2a", 0, 0, 0], ["Cu", "4c", 0.1674, 0.4926, 0.4935], ["Nb", "2a", 0, 0.6303, 0], ["Nb", "2b", 0, 0.2943, 0.5], ["Nb", "4c", 0.1476, 0.8462, 0.5092], ["Nb", "4c", 0.1845, 0.1816, 0.001], ["O", "4c", 0.0458, 0.4877, 0.7434], ["O", "4c", 0.0535, 0.8288, 0.7701], ["O", "4c", 0.0582, 0.1653, 0.7745], ["O", "4c", 0.1073, 0.6657, 0.2662], ["O", "4c", 0.1108, 0.3198, 0.2695], ["O", "4c", 0.1192, 0.0035, 0.2544], ["O", "4c", 0.2113, 0.0009, 0.7665], ["O", "4c", 0.2196, 0.6691, 0.734], ["O", "4c", 0.2266, 0.3305, 0.7352]], "relaxed_in": "r²SCAN", "starting_structure": "a calculated one from the Alexandria database"}, "values": {"electron_mass_mₑ": 9.5, "electron_masses_by_direction_mₑ": {"at 3° from the normal to the ab plane": 4.3, "at 3° from a": 18, "along b": 38}, "electron_density_of_states_mass_mₑ": 8.7, "effective_density_of_conduction_states_at_300_K_per_cm3": 6.4e+20, "conduction_bottom_at": "near k = (0.41, 0.2, −0.45)", "distance_to_the_next_conduction_band_of_its_spin_eV": 0.02, "distance_to_the_conduction_bottom_of_the_other_spin_eV": 1.27, "hole_mass_mₑ": 9.0, "hole_masses_by_direction_mₑ": {"normal to the ab plane": 4.4, "along b": 11, "along a": "over 50"}, "hole_density_of_states_mass_mₑ": 5.8, "effective_density_of_valence_states_at_300_K_per_cm3": 3.5e+20, "valence_top_at": "zone-boundary point k = (0.5, 0.5, 0)", "distance_to_the_next_valence_band_of_its_spin_eV": 0.06, "distance_to_the_valence_top_of_the_other_spin_eV": 0.52}, "ground_state": {"method": "r²SCAN", "program": "dft", "energy_above_hull_meV_per_atom": 32, "magnetic_order": "ferromagnetic", "kind_of_order_is_decided_in_this_method": false}, "notes_on_the_results": {"notes": ["Holes, whose edge lies at the zone-boundary point k = (0.5, 0.5, 0): 4.36 mₑ normal to the ab plane, 11.1 along b and 74 along a, with a harmonic mean of 9.02. Their density-of-states mass, that of one band with both spins which would hold as many carriers as all their valleys do, is 5.83 mₑ. At the edge's own wavevector, the next band of its spin lies 0.13 eV lower. Among the states within 0.1 eV of the edge, that vertical distance falls to about 0.06 eV. The other spin's edge lies about 0.52 eV lower.", "HSE06 puts the conduction bottom near k = (0.18, 0, −0.07), so the electrons' masses may differ from these.", "The gap of these bands, 0.65 eV, is well under HSE06's, 3.15, but HSE06 can overstate the gaps of such compounds, so either may be the nearer.", "The remaining notes are on the crystal's structure and ground state.", "The crystal's relaxation began in space group P321 with 27 atoms in the primitive cell, and didn't keep that symmetry.", "Another structure of this formula, a measured one (COD 1006090) in space group P2_1/c, lies 30 meV per atom below the crystal.", "Without a U, the gap in r²SCAN of a compound with moments on an open d shell can be several times too narrow."], "on_the_method": {"known_error": "We have no test on magnets or on bands as narrow as its electrons' and holes', whose masses depend strongly on the functional, and whose real carriers often hop as small polarons."}}, "run_times": {"this_property": ["r²SCAN single point with band energies, 6 runs (27 atoms, 120 k-points, spin-polarised): from 29 s (bands at 1 k-point) to 2.7 min (bands at 320 k-points) on 16 vCPUs (AMD EPYC), summing to 10 min.", "BoltzTraP2, band interpolation and Boltzmann transport (27 atoms, 6 bands, 428 irreducible k-points): 7 s on 4 vCPUs (AMD EPYC).", "Together these used 2.7 vCPU-hours."]}}